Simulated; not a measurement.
{"material": "Si₀.₈₇₅Ge₀.₁₂₅/Si₀.₉₃₇₅Sn₀.₀₆₂₅ on Si(001)", "family": "junctions of silicon, germanium and tin", "design": {"substrate": "Si", "face": "001", "first": "Si0.875Ge0.125", "second": "Si0.9375Sn0.0625"}, "junction": "Si₀.₈₇₅Ge₀.₁₂₅/Si₀.₉₃₇₅Sn₀.₀₆₂₅ on Si(001)", "substrate": "Si", "face": "001", "method": "VASP. Each layer is strained to the substrate's lattice and relaxed in r²SCAN+rVV10. Its band edges are HSE06's, plus the shift that spin–orbit coupling gives the valence edge in r²SCAN. A superlattice of the two, relaxed in r²SCAN, lines them up. An alloy's conduction edge is the centre of its lowest unfolded valley. Its valence edge comes from the centre of its cell's three top levels, split again by the standard three-band formula, with its parents' calculated splitting under this strain and the cell's own strength of spin–orbit coupling.", "check_against_measurements": {"summary": "Against 19 measured junctions on (001), the barrier for holes missed by 0.10 eV on average, which passed narrowly. Most were measured by only one laboratory each, 17 have pure silicon as one side, and only three differ in tin, by up to 10%. The four barriers for electrons all join silicon to alloys with at most 35% germanium, so those in germanium-rich or tin alloys are unchecked, as are junctions of germanium with its tin alloys, the (110) face and the gaps.", "properties": {"barrier for holes": {"bar": "met", "least_change_taken_as_resolved": "0.2 eV"}, "barrier for electrons": {"bar": "missed, with only four measured junctions against the six needed, though those were 0.05 eV off on average", "least_change_taken_as_resolved": "0.2 eV"}}}, "limits": "The atoms are at rest and the interfaces abrupt. Each layer is taken as coherent and uniform, whether or not it could be grown so. This method's gaps are mostly too small, by up to about 0.3 eV in cubic III–V compounds, 0.5 in cubic II–VI ones and 0.9 in ZnO, so it can close a narrow gap that is really open. Against the centre of the top levels in cells of 256 atoms, in r²SCAN without spin–orbit coupling, an alloy's valence edge was mostly within 0.04 eV, but up to 0.12 too low in alloys of very unlike anions, whose highest, partly localised level lay up to 0.18 above it. The small cell also mixes the valleys, so the conduction edge can lie 0.3 eV above the cell's lowest level, and is then uncertain by about 0.1.", "definition": "A barrier is the step in energy that a carrier meets in passing from the first layer into the second, as the mean of the superlattice's two interfaces. For electrons it is the second layer's conduction edge less the first's, and for holes the first layer's valence edge less the second's.", "barriers_eV": {"HSE06": {"electrons": -0.053, "holes": -0.108}, "HSE06 with spin–orbit coupling": {"electrons": -0.053, "holes": -0.124}}, "alignment_as_calculated": "of type I, with both carriers in the second layer, though its smaller barrier is near enough to zero for the method's error to change the type", "first_layer": {"material": "Si0.875Ge0.125", "cell": "one special quasirandom structure of 32 atoms", "unstrained_a_by_Vegards_law_A": 5.459, "mean_strain_in_plane_percent": -0.49, "strain_along_growth_axis_percent": 0.29, "mean_tensile_stress_in_plane_GPa": -0.7, "mean_bond_lengths_A": {"Ge–Ge": 2.422, "Si–Ge": 2.383, "Si–Si": 2.35}, "band_gap_eV": {"HSE06": 1.05, "HSE06 with spin–orbit coupling": 1.022}, "HSE06_valleys_above_conduction_edge_eV": {"Δ": [0.0, 0.0, 0.07], "X": [0.08, 0.12, 0.16], "L": [0.98, 0.98, 0.99, 0.98], "Γ": [2.13]}, "splitting_of_top_two_valence_bands_from_its_parents_under_this_strain_eV": 0.032, "small_cells_own_highest_level_above_the_valence_edge_eV": -0.001, "structure_before_relaxing": {"cell_A": [[7.682, 0.0, 0.0], [0.0, 7.682, 0.0], [0.0, 0.0, 10.969]], "symbols": ["Si", "Si", "Si", "Si", "Si", "Si", "Si", "Si", "Si", "Si", "Si", "Si", "Si", "Si", "Si", "Si", "Si", "Si", "Si", "Ge", "Si", "Ge", "Si", "Ge", "Si", "Si", "Si", "Si", "Si", "Si", "Ge", "Si"], "positions_A": [[0.0, 0.0, 0.686], [1.92, 0.0, 2.057], [1.92, 1.92, 3.428], [0.0, 1.92, 4.799], [0.0, 0.0, 6.17], [1.92, 0.0, 7.541], [1.92, 1.92, 8.912], [0.0, 1.92, 10.283], [0.0, 3.841, 0.686], [1.92, 3.841, 2.057], [1.92, 5.762, 3.428], [0.0, 5.762, 4.799], [0.0, 3.841, 6.17], [1.92, 3.841, 7.541], [1.92, 5.762, 8.912], [0.0, 5.762, 10.283], [3.841, 0.0, 0.686], [5.762, 0.0, 2.057], [5.762, 1.92, 3.428], [3.841, 1.92, 4.799], [3.841, 0.0, 6.17], [5.762, 0.0, 7.541], [5.762, 1.92, 8.912], [3.841, 1.92, 10.283], [3.841, 3.841, 0.686], [5.762, 3.841, 2.057], [5.762, 5.762, 3.428], [3.841, 5.762, 4.799], [3.841, 3.841, 6.17], [5.762, 3.841, 7.541], [5.762, 5.762, 8.912], [3.841, 5.762, 10.283]]}, "structure_after_relaxing": {"cell_A": [[7.682, 0.0, 0.0], [0.0, 7.682, 0.0], [0.0, 0.0, 10.95]], "symbols": ["Si", "Si", "Si", "Si", "Si", "Si", "Si", "Si", "Si", "Si", "Si", "Si", "Si", "Si", "Si", "Si", "Si", "Si", "Si", "Ge", "Si", "Ge", "Si", "Ge", "Si", "Si", "Si", "Si", "Si", "Si", "Ge", "Si"], "positions_A": [[0.004, 0.0, 0.683], [1.913, -0.003, 2.058], [1.897, 1.924, 3.397], [0.007, 1.924, 4.779], [0.028, -0.001, 6.129], [1.913, -0.007, 7.528], [1.898, 1.921, 8.876], [0.005, 1.925, 10.267], [0.007, 3.842, 0.688], [1.913, 3.845, 2.058], [1.916, 5.758, 3.423], [0.004, 5.758, 4.786], [0.004, 3.841, 6.149], [1.914, 3.848, 7.529], [1.916, 5.761, 8.902], [0.027, 5.759, 10.289], [3.837, -0.019, 0.709], [5.769, -0.007, 2.053], [5.785, 1.92, 3.401], [3.834, 1.923, 4.78], [3.813, -0.021, 6.154], [5.768, 0.017, 7.506], [5.785, 1.944, 8.895], [3.838, 1.925, 10.269], [3.834, 3.861, 0.714], [5.769, 3.849, 2.053], [5.765, 5.762, 3.428], [3.837, 5.757, 4.787], [3.837, 3.86, 6.175], [5.769, 3.824, 7.508], [5.764, 5.736, 8.924], [3.813, 5.759, 10.292]]}}, "second_layer": {"material": "Si0.9375Sn0.0625", "cell": "one special quasirandom structure of 32 atoms", "unstrained_a_by_Vegards_law_A": 5.5, "mean_strain_in_plane_percent": -1.24, "strain_along_growth_axis_percent": 0.89, "mean_tensile_stress_in_plane_GPa": -2.2, "mean_bond_lengths_A": {"Si–Si": 2.35, "Si–Sn": 2.513}, "band_gap_eV": {"HSE06": 0.889, "HSE06 with spin–orbit coupling": 0.846}, "HSE06_valleys_above_conduction_edge_eV": {"Δ": [0.0, 0.0, 0.15], "X": [0.14, 0.12, 0.23], "L": [1.04, 1.06, 1.06, 1.04], "Γ": [2.07]}, "splitting_of_top_two_valence_bands_from_its_parents_under_this_strain_eV": 0.062, "small_cells_own_highest_level_above_the_valence_edge_eV": 0.03, "structure_before_relaxing": {"cell_A": [[7.682, 0.0, 0.0], [0.0, 7.682, 0.0], [0.0, 0.0, 11.129]], "symbols": ["Si", "Si", "Si", "Si", "Si", "Si", "Si", "Si", "Si", "Si", "Si", "Si", "Si", "Si", "Si", "Si", "Si", "Si", "Si", "Si", "Si", "Sn", "Si", "Si", "Si", "Si", "Si", "Si", "Si", "Si", "Si", "Sn"], "positions_A": [[0.0, 0.0, 0.696], [1.92, 0.0, 2.087], [1.92, 1.92, 3.478], [0.0, 1.92, 4.869], [0.0, 0.0, 6.26], [1.92, 0.0, 7.651], [1.92, 1.92, 9.043], [0.0, 1.92, 10.434], [0.0, 3.841, 0.696], [1.92, 3.841, 2.087], [1.92, 5.762, 3.478], [0.0, 5.762, 4.869], [0.0, 3.841, 6.26], [1.92, 3.841, 7.651], [1.92, 5.762, 9.043], [0.0, 5.762, 10.434], [3.841, 0.0, 0.696], [5.762, 0.0, 2.087], [5.762, 1.92, 3.478], [3.841, 1.92, 4.869], [3.841, 0.0, 6.26], [5.762, 0.0, 7.651], [5.762, 1.92, 9.043], [3.841, 1.92, 10.434], [3.841, 3.841, 0.696], [5.762, 3.841, 2.087], [5.762, 5.762, 3.478], [3.841, 5.762, 4.869], [3.841, 3.841, 6.26], [5.762, 3.841, 7.651], [5.762, 5.762, 9.043], [3.841, 5.762, 10.434]]}, "structure_after_relaxing": {"cell_A": [[7.682, 0.0, 0.0], [0.0, 7.682, 0.0], [0.0, 0.0, 11.097]], "symbols": ["Si", "Si", "Si", "Si", "Si", "Si", "Si", "Si", "Si", "Si", "Si", "Si", "Si", "Si", "Si", "Si", "Si", "Si", "Si", "Si", "Si", "Sn", "Si", "Si", "Si", "Si", "Si", "Si", "Si", "Si", "Si", "Sn"], "positions_A": [[0.002, 0.002, 0.692], [1.902, 0.019, 2.108], [1.901, 1.94, 3.468], [0.016, 1.938, 4.826], [0.109, 0.015, 6.114], [1.897, 0.024, 7.591], [1.916, 1.925, 9.017], [0.019, 1.939, 10.433], [0.024, 3.839, 0.718], [1.903, 3.825, 2.11], [1.92, 5.743, 3.444], [0.017, 5.739, 4.826], [0.002, 3.817, 6.218], [1.902, 3.822, 7.6], [1.808, 5.765, 8.906], [0.031, 5.742, 10.426], [3.842, 0.115, 0.794], [5.782, 0.019, 2.108], [5.78, 1.921, 3.492], [3.822, 1.939, 4.828], [3.726, -0.001, 6.142], [5.775, 0.021, 7.607], [5.758, 2.033, 9.127], [3.817, 1.944, 10.442], [3.826, 3.732, 0.822], [5.784, 3.824, 2.11], [5.761, 5.762, 3.468], [3.822, 5.741, 4.828], [3.839, 3.839, 6.244], [5.781, 3.81, 7.608], [5.885, 5.638, 9.017], [3.82, 5.748, 10.427]]}}, "superlattice_before_relaxing": {"cell_A": [[7.682, 0.0, 0.0], [0.0, 7.682, 0.0], [0.0, 0.0, 33.071]], "symbols": ["Si", "Si", "Si", "Si", "Si", "Si", "Si", "Si", "Si", "Si", "Si", "Si", "Si", "Si", "Si", "Si", "Si", "Si", "Si", "Ge", "Si", "Ge", "Si", "Ge", "Si", "Si", "Si", "Si", "Si", "Si", "Ge", "Si", "Si", "Si", "Si", "Si", "Si", "Si", "Si", "Si", "Si", "Si", "Si", "Ge", "Si", "Si", "Si", "Si", "Si", "Si", "Si", "Si", "Si", "Si", "Si", "Si", "Si", "Si", "Si", "Si", "Si", "Si", "Si", "Si", "Si", "Si", "Si", "Si", "Si", "Sn", "Si", "Si", "Si", "Si", "Si", "Si", "Si", "Si", "Si", "Sn", "Si", "Si", "Si", "Si", "Si", "Si", "Si", "Si", "Si", "Si", "Si", "Si", "Si", "Si", "Si", "Si"], "positions_A": [[0.004, 0.0, 0.683], [1.913, 7.679, 2.058], [1.897, 1.924, 3.397], [0.007, 1.924, 4.779], [0.028, 7.681, 6.129], [1.913, 7.675, 7.528], [1.898, 1.921, 8.876], [0.005, 1.925, 10.267], [0.007, 3.842, 0.688], [1.913, 3.845, 2.058], [1.916, 5.758, 3.423], [0.004, 5.758, 4.786], [0.004, 3.841, 6.149], [1.914, 3.848, 7.529], [1.916, 5.761, 8.902], [0.027, 5.759, 10.289], [3.837, 7.663, 0.709], [5.769, 7.675, 2.053], [5.785, 1.92, 3.401], [3.834, 1.923, 4.78], [3.813, 7.661, 6.154], [5.768, 0.017, 7.506], [5.785, 1.944, 8.895], [3.838, 1.925, 10.269], [3.834, 3.861, 0.714], [5.769, 3.849, 2.053], [5.765, 5.762, 3.428], [3.837, 5.757, 4.787], [3.837, 3.86, 6.175], [5.769, 3.824, 7.508], [5.764, 5.736, 8.924], [3.813, 5.759, 10.292], [0.004, 0.0, 11.632], [1.913, 7.679, 13.007], [1.897, 1.924, 14.346], [0.007, 1.924, 15.729], [0.007, 3.842, 11.637], [1.913, 3.845, 13.008], [1.916, 5.758, 14.373], [0.004, 5.758, 15.736], [3.837, 7.663, 11.659], [5.769, 7.675, 13.002], [5.785, 1.92, 14.351], [3.834, 1.923, 15.729], [3.834, 3.861, 11.664], [5.769, 3.849, 13.003], [5.765, 5.762, 14.378], [3.837, 5.757, 15.737], [0.002, 0.002, 17.116], [1.902, 0.019, 18.532], [1.901, 1.94, 19.892], [0.016, 1.938, 21.25], [0.109, 0.015, 22.538], [1.897, 0.024, 24.016], [1.916, 1.925, 25.441], [0.019, 1.939, 26.857], [0.024, 3.839, 17.142], [1.903, 3.825, 18.534], [1.92, 5.743, 19.868], [0.017, 5.739, 21.251], [0.002, 3.817, 22.642], [1.902, 3.822, 24.025], [1.808, 5.765, 25.33], [0.031, 5.742, 26.85], [3.842, 0.115, 17.219], [5.782, 0.019, 18.532], [5.78, 1.921, 19.917], [3.822, 1.939, 21.252], [3.726, 7.681, 22.566], [5.775, 0.021, 24.031], [5.758, 2.033, 25.552], [3.817, 1.944, 26.866], [3.826, 3.732, 17.247], [5.784, 3.824, 18.534], [5.761, 5.762, 19.892], [3.822, 5.741, 21.252], [3.839, 3.839, 22.669], [5.781, 3.81, 24.032], [5.885, 5.638, 25.441], [3.82, 5.748, 26.851], [0.002, 0.002, 28.213], [1.902, 0.019, 29.63], [1.901, 1.94, 30.99], [0.016, 1.938, 32.348], [0.024, 3.839, 28.24], [1.903, 3.825, 29.632], [1.92, 5.743, 30.965], [0.017, 5.739, 32.348], [3.842, 0.115, 28.316], [5.782, 0.019, 29.63], [5.78, 1.921, 31.014], [3.822, 1.939, 32.35], [3.826, 3.732, 28.344], [5.784, 3.824, 29.631], [5.761, 5.762, 30.99], [3.822, 5.741, 32.35]]}, "superlattice_after_relaxing": {"cell_A": [[7.682, 0.0, 0.0], [0.0, 7.682, 0.0], [0.0, 0.0, 33.071]], "symbols": ["Si", "Si", "Si", "Si", "Si", "Si", "Si", "Si", "Si", "Si", "Si", "Si", "Si", "Si", "Si", "Si", "Si", "Si", "Si", "Ge", "Si", "Ge", "Si", "Ge", "Si", "Si", "Si", "Si", "Si", "Si", "Ge", "Si", "Si", "Si", "Si", "Si", "Si", "Si", "Si", "Si", "Si", "Si", "Si", "Ge", "Si", "Si", "Si", "Si", "Si", "Si", "Si", "Si", "Si", "Si", "Si", "Si", "Si", "Si", "Si", "Si", "Si", "Si", "Si", "Si", "Si", "Si", "Si", "Si", "Si", "Sn", "Si", "Si", "Si", "Si", "Si", "Si", "Si", "Si", "Si", "Sn", "Si", "Si", "Si", "Si", "Si", "Si", "Si", "Si", "Si", "Si", "Si", "Si", "Si", "Si", "Si", "Si"], "positions_A": [[-0.006, -0.02, 0.685], [1.924, 7.67, 2.031], [1.898, 1.928, 3.363], [0.013, 1.926, 4.762], [0.031, 7.68, 6.116], [1.912, 7.675, 7.528], [1.896, 1.921, 8.881], [0.007, 1.926, 10.28], [-0.004, 3.863, 0.669], [1.924, 3.854, 2.015], [1.93, 5.754, 3.405], [0.007, 5.755, 4.765], [0.007, 3.842, 6.14], [1.912, 3.847, 7.53], [1.916, 5.76, 8.908], [0.031, 5.757, 10.304], [3.85, 7.681, 0.668], [5.761, 7.672, 2.048], [5.786, 1.923, 3.389], [3.83, 1.926, 4.766], [3.811, 7.664, 6.15], [5.771, 0.018, 7.505], [5.787, 1.945, 8.903], [3.836, 1.926, 10.281], [3.848, 3.844, 0.653], [5.761, 3.851, 2.036], [5.754, 5.759, 3.42], [3.836, 5.755, 4.789], [3.836, 3.857, 6.174], [5.771, 3.823, 7.508], [5.765, 5.734, 8.933], [3.809, 5.757, 10.306], [0.007, 0.001, 11.646], [1.911, 7.682, 13.034], [1.895, 1.916, 14.396], [-0.011, 1.914, 15.771], [0.012, 3.84, 11.66], [1.911, 3.841, 13.049], [1.911, 5.766, 14.409], [-0.008, 5.768, 15.775], [3.834, 7.663, 11.675], [5.77, 7.676, 13.012], [5.785, 1.915, 14.369], [3.85, 1.914, 15.769], [3.829, 3.86, 11.689], [5.77, 3.848, 13.024], [5.77, 5.768, 14.392], [3.847, 5.768, 15.755], [-0.005, -0.001, 17.152], [1.921, -0.01, 18.518], [1.935, 1.952, 19.828], [0.021, 1.945, 21.182], [0.111, 0.033, 22.512], [1.892, 0.03, 24.008], [1.916, 1.926, 25.441], [0.024, 1.944, 26.863], [-0.017, 3.842, 17.128], [1.921, 3.85, 18.458], [1.914, 5.727, 19.862], [0.02, 5.735, 21.256], [0.003, 3.801, 22.625], [1.898, 3.817, 24.019], [1.805, 5.765, 25.322], [0.036, 5.738, 26.854], [3.844, -0.032, 17.161], [5.758, -0.011, 18.528], [5.745, 1.922, 19.878], [3.816, 1.944, 21.245], [3.721, 7.682, 22.559], [5.778, 0.027, 24.025], [5.758, 2.037, 25.559], [3.812, 1.951, 26.873], [3.855, 3.873, 17.135], [5.758, 3.851, 18.52], [5.763, 5.759, 19.911], [3.816, 5.735, 21.252], [3.838, 3.837, 22.669], [5.785, 3.805, 24.027], [5.888, 5.635, 25.441], [3.815, 5.744, 26.857], [0.005, 0.003, 28.211], [1.899, 0.025, 29.635], [1.889, 1.907, 31.052], [-0.006, 1.914, 32.426], [0.038, 3.839, 28.26], [1.898, 3.819, 29.698], [1.922, 5.777, 31.0], [-0.007, 5.77, 32.353], [3.841, 0.121, 28.319], [5.788, 0.026, 29.625], [5.797, 1.919, 31.024], [3.85, 1.914, 32.365], [3.811, 3.73, 28.371], [5.788, 3.82, 29.634], [5.762, 5.767, 30.972], [3.85, 5.769, 32.358]]}, "run_times": ["r²SCAN+rVV10 relaxation of a strained layer in VASP, 2 runs (32 atoms): 632 to 824 s each on 16 vCPUs (Intel Xeon).", "r²SCAN and HSE06 levels of a strained layer in VASP, 2 runs (32 atoms): 352 to 923 s each on 16 vCPUs (AMD EPYC, Intel Xeon).", "r²SCAN levels of a strained layer, without and with spin–orbit coupling, in VASP, 2 runs (32 atoms): 290 to 376 s each on 16 vCPUs (Intel Xeon).", "r²SCAN relaxation of the superlattice in VASP (96 atoms): 1,487 s on 60 vCPUs (AMD EPYC)."]}